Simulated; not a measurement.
{"formula": "BaSn5", "space_group": "P6/mmm", "property": "surface energy and work function", "of": {"face": "(1 0 -1 0)", "termination": "half a plane of BaSn, with 2 Sn at 1.56 Å beneath it as cut"}, "method": {"name": "r²SCAN on a slab", "program": "dft"}, "notes": ["The cut leaves half of one plane on each side, and a face that ends in a whole plane can have very different values.", "The cut breaks 20.5 Sn–Sn (3.12 to 3.45 Å) and 15.4 Ba–Sn (3.78 Å) bonds per nm², for the two new faces together.", "The slab is bare and stoichiometric. A learned potential (PET-OMat) chose its cut and starting positions, from which r²SCAN relaxed it.", "The values leave out spin–orbit coupling.", "The remaining notes are on the crystal's structure and ground state.", "A real form can lie above another if it is made at high pressure or temperature. DFT can also misrank two forms, as r²SCAN puts rutile above anatase, and hcp Co above bcc.", "r²SCAN puts grey tin, the reference for Sn, about 0.1 eV per atom too far below white tin, the metal (against the real difference in Mehl et al., arXiv:2010.07168). So a metal's formation energy can be about 0.1 eV too high for each Sn atom, as our fit to measured intermetallics also finds, with a wide scatter. That changes its energy above the hull only where elemental Sn is a competing phase."], "caution": "Some of these results are doubtful; see the notes after them.", "structure": {"cell": {"a": 5.395, "c": 7.233}, "sites": [["Ba", "1a", 0, 0, 0], ["Sn", "1b", 0, 0, 0.5], ["Sn", "4h", "1/3", "2/3", 0.2966]], "relaxed_in": "r²SCAN", "starting_structure": "a calculated one from the Materials Project", "slab": {"atoms": 36, "thickness_A": 14.0, "surface_cell": {"a": 7.23, "b": 10.79, "gamma": 90.0}}}, "values": {"surface_energy_J_per_m2": null, "work_function_eV": null}, "ground_state": {"method": "r²SCAN", "program": "dft", "energy_above_hull_meV_per_atom": 69, "magnetic_order": "none"}, "notes_on_the_results": {"notes": ["More than 3.5 Å below the face, neighbouring atoms move 0.5 Å against each other as the slab relaxes, so it may no longer be a piece of this crystal. So its figures are unreliable, and none is given as a value.", "The remaining notes are on the crystal's structure and ground state.", "Another structure of this formula, one built by analogy with a form of BaGe₅, in space group Imma, lies 20 meV per atom below the crystal."], "on_the_method": {"known_error": "None applies, since it gives no value."}}, "run_times": {"this_property": ["The learned potential PET-OMat, first guess at the structure, which DFT may not use (6 atoms): 14 s on 4 vCPUs (AMD EPYC).", "The learned potential PET-OMat, screening and relaxations of candidate slabs, 3 runs (at most 112 atoms): from 23 s (1 face) to 4.6 min (13 faces) on 16 vCPUs (AMD EPYC), summing to 5.9 min.", "r²SCAN relaxation in a fixed cell, 4 runs (cell with vacuum): from 23 s (18 atoms, 35 k-points, 5 steps) to 60 s (36 atoms, 20 k-points, 5 steps) on 16 vCPUs (AMD EPYC), summing to 2.5 min.", "r²SCAN single point, 6 runs: from 14 s (12 atoms, 594 k-points) to 70 s (30 atoms, 48 k-points, cell with vacuum) on 16 vCPUs (AMD EPYC), summing to 4.4 min.", "r²SCAN single point, 2 runs (6 atoms): 62 s (1,200 k-points) and 70 s (1,232 k-points) on 4 vCPUs (AMD EPYC).", "Together these used 3.6 vCPU-hours.", "These runs were for 4 cuts of its faces together."]}}